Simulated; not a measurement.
{"formula": "Ba2MnV2O8(OH)", "space_group": "P2_1/m", "property": "phonon spectrum", "method": {"name": "harmonic phonons by finite displacements in r²SCAN+U", "program": "Our DFT code for the forces and phonopy 4.13 for the interpolation, with our own scripts for the force constants and sums", "known_error": "In our tests of r²SCAN, 11 of 136 crystals with a measured structure had an imaginary mode, and in 7 crystals whose lowest mode was at 20i to 73i cm⁻¹, VASP's lay within 9 cm⁻¹ of it."}, "notes": ["The force constants are from frozen waves at 8 distinct wavevectors, on a superlattice that is at least 12 Å across.", "The LO–TO splitting is from Born charges and ε∞ found by perturbation theory in our DFT code with PBEsol+U, on the crystal as relaxed in PBEsol+U, with a U of 3.9 eV on Mn and 2.4 eV on V, so the longitudinal modes and the highest frequency are less sure than the rest.", "The optical frequencies at Γ are without the shift of the longitudinal modes.", "The zone's boundary is listed only where a wave doubles the cell.", "The dispersion's lines are in the reciprocal axes of the conventional cell, and run from Γ up to the wave that doubles the primitive cell. A point with * is interpolated, which is least sure for the lowest branches, and can make a real mode imaginary. At ζ = 0 the longitudinal modes have their shift for that direction.", "A negative frequency is an imaginary one.", "Wavevectors q are in the reciprocal axes of the conventional cell.", "The remaining notes are on the crystal's structure and ground state.", "In our tests on oxides, the gap in r²SCAN with a U missed measured ones by 0.5 eV on average, and was about as often too wide as too narrow.", "r²SCAN+U can choose the wrong magnetic order, or give one to a crystal that really has none."], "caution": "Some of these results are doubtful; see the notes after them.", "values": {"has_imaginary_modes": null, "highest_frequency_cm-1": 3079, "optical_frequencies_at_gamma_cm-1": [-7, 42, 74, 81, 82, 82, 96, 99, 102, 104, 112, 116, 125, 129, 130, 134, 138, 145, 145, 149, 160, 161, 169, 170, 176, 179, 181, 187, 197, 209, 218, 220, 225, 227, 238, 239, 250, 282, 285, 296, 321, 323, 326, 342, 346, 347, 349, 354, 364, 372, 373, 377, 378, 382, 386, 396, 415, 416, 442, 460, 473, 493, 495, 495, 554, 697, 732, 736, 740, 764, 806, 815, 819, 834, 850, 863, 865, 895, 898, 913, 925, 971, 976, 1114, 1121, 3024, 3040], "highest_longitudinal_frequency_at_gamma_cm-1": 3079, "frequencies_at_zone_boundary_cm-1": {"q = (0, 0, 1/2)": [18, 40, 49, 52, 53, 54, 71, 73, 98, 100, 103, 107, 109, 114, 118, 127, 129, 131, 131, 138, 138, 146, 155, 156, 166, 173, 175, 179, 186, 189, 193, 194, 197, 209, 222, 222, 230, 235, 238, 243, 275, 302, 302, 312, 336, 337, 338, 342, 350, 353, 358, 364, 367, 372, 374, 383, 383, 390, 394, 405, 421, 442, 466, 474, 489, 498, 504, 554, 698, 739, 741, 749, 779, 810, 817, 818, 851, 862, 867, 868, 894, 897, 934, 941, 972, 982, 1114, 1121, 3027, 3041], "q = (1/2, 0, 1/2)": [44, 49, 54, 57, 61, 66, 80, 83, 88, 88, 100, 102, 109, 111, 112, 120, 123, 124, 129, 145, 147, 148, 153, 153, 163, 171, 173, 186, 187, 188, 195, 206, 208, 214, 215, 222, 228, 231, 241, 244, 275, 292, 306, 312, 322, 328, 338, 341, 350, 356, 356, 366, 369, 376, 378, 379, 382, 386, 400, 411, 412, 443, 470, 474, 490, 498, 515, 558, 698, 733, 736, 739, 791, 817, 817, 818, 837, 839, 861, 874, 902, 908, 924, 954, 974, 976, 1115, 1121, 3036, 3061], "q = (0, 1/2, 1/2)": [46, 46, 58, 58, 77, 77, 81, 81, 88, 88, 100, 100, 110, 110, 115, 115, 128, 128, 135, 135, 161, 161, 163, 163, 165, 165, 175, 175, 184, 184, 197, 197, 205, 205, 215, 215, 233, 233, 248, 248, 273, 273, 320, 320, 330, 330, 346, 346, 361, 361, 365, 365, 371, 371, 380, 380, 390, 390, 393, 393, 411, 411, 468, 468, 506, 506, 533, 533, 713, 713, 748, 748, 789, 789, 821, 821, 857, 857, 863, 863, 895, 895, 928, 928, 972, 972, 1122, 1122, 3030, 3030], "q = (1/2, 0, 0)": [47, 48, 52, 64, 65, 70, 81, 84, 85, 92, 94, 95, 102, 118, 123, 125, 125, 130, 132, 135, 149, 154, 155, 162, 169, 169, 175, 180, 184, 186, 194, 195, 198, 215, 218, 221, 225, 239, 240, 246, 283, 287, 294, 322, 330, 334, 337, 338, 350, 351, 364, 365, 371, 371, 376, 383, 386, 390, 394, 405, 412, 442, 465, 473, 493, 495, 501, 559, 697, 740, 743, 762, 764, 812, 815, 819, 837, 841, 863, 880, 900, 911, 922, 944, 975, 976, 1114, 1121, 3037, 3058], "q = (1/2, 1/2, 1/2)": [50, 50, 64, 64, 76, 76, 87, 87, 93, 93, 103, 103, 107, 107, 124, 124, 132, 132, 141, 141, 154, 154, 161, 161, 171, 171, 173, 173, 185, 185, 198, 198, 208, 208, 212, 212, 222, 222, 247, 247, 271, 271, 324, 324, 342, 342, 351, 351, 361, 361, 363, 363, 368, 368, 373, 373, 387, 387, 389, 389, 407, 407, 468, 468, 504, 504, 528, 528, 711, 711, 756, 756, 796, 796, 823, 823, 849, 849, 865, 865, 910, 910, 915, 915, 973, 973, 1122, 1122, 3037, 3037], "q = (1/2, 1/2, 0)": [52, 52, 63, 63, 67, 67, 86, 86, 97, 97, 102, 102, 108, 108, 122, 122, 132, 132, 138, 138, 152, 152, 165, 165, 170, 170, 173, 173, 186, 186, 196, 196, 207, 207, 210, 210, 233, 233, 247, 247, 272, 272, 315, 315, 340, 340, 349, 349, 364, 364, 367, 367, 371, 371, 373, 373, 387, 387, 392, 392, 409, 409, 468, 468, 497, 497, 526, 526, 711, 711, 762, 762, 794, 794, 825, 825, 842, 842, 867, 867, 907, 907, 920, 920, 972, 972, 1122, 1122, 3036, 3036], "q = (0, 1/2, 0)": [53, 53, 65, 65, 75, 75, 87, 87, 93, 93, 107, 107, 111, 111, 113, 113, 129, 129, 135, 135, 156, 156, 160, 160, 165, 165, 170, 170, 187, 187, 193, 193, 208, 208, 213, 213, 224, 224, 250, 250, 275, 275, 328, 328, 332, 332, 349, 349, 363, 363, 364, 364, 373, 373, 376, 376, 386, 386, 393, 393, 414, 414, 468, 468, 497, 497, 528, 528, 718, 718, 756, 756, 787, 787, 830, 830, 862, 862, 863, 863, 894, 894, 914, 914, 973, 973, 1122, 1122, 3030, 3030]}, "dispersion_cm-1": {"(ζ, 0, 0)": {"ζ = 0": [-7, 0, 0, 0, 42, 74, 82, 82, 82, 96, 99, 103, 104, 116, 125, 129, 129, 130, 134, 141, 145, 145, 151, 160, 161, 169, 170, 176, 179, 183, 187, 197, 216, 218, 225, 227, 233, 239, 250, 250, 282, 285, 303, 321, 323, 326, 344, 346, 349, 352, 354, 364, 372, 373, 377, 382, 385, 386, 396, 415, 416, 442, 460, 473, 493, 495, 496, 558, 697, 736, 740, 756, 781, 806, 815, 819, 834, 850, 863, 878, 895, 912, 925, 935, 971, 981, 1114, 1121, 3040, 3060], "ζ = 1/4*": [27, 35, 36, 47, 52, 76, 77, 83, 84, 90, 96, 102, 112, 114, 123, 125, 128, 130, 133, 135, 147, 151, 153, 161, 166, 169, 172, 177, 181, 185, 185, 197, 210, 217, 221, 223, 233, 239, 243, 248, 284, 284, 299, 322, 327, 327, 341, 343, 349, 350, 358, 367, 369, 373, 377, 383, 387, 391, 392, 407, 416, 442, 463, 473, 493, 495, 499, 559, 697, 740, 740, 756, 775, 809, 815, 819, 835, 845, 863, 879, 897, 912, 924, 940, 972, 979, 1114, 1121, 3038, 3059], "ζ = 1/2": [47, 48, 52, 64, 65, 70, 81, 84, 85, 92, 94, 95, 102, 118, 123, 125, 125, 130, 132, 135, 149, 154, 155, 162, 169, 169, 175, 180, 184, 186, 194, 195, 198, 215, 218, 221, 225, 239, 240, 246, 283, 287, 294, 322, 330, 334, 337, 338, 350, 351, 364, 365, 371, 371, 376, 383, 386, 390, 394, 405, 412, 442, 465, 473, 493, 495, 501, 559, 697, 740, 743, 762, 764, 812, 815, 819, 837, 841, 863, 880, 900, 911, 922, 944, 975, 976, 1114, 1121, 3037, 3058]}, "(0, ζ, 0)": {"ζ = 0": [0, 0, 0, 9, 42, 74, 81, 82, 95, 96, 99, 102, 112, 113, 116, 127, 129, 130, 138, 139, 145, 145, 149, 160, 161, 169, 170, 177, 179, 181, 197, 200, 209, 218, 220, 225, 227, 238, 250, 255, 282, 285, 296, 321, 323, 326, 342, 346, 347, 349, 354, 364, 373, 377, 377, 378, 382, 386, 396, 415, 416, 442, 460, 489, 495, 495, 498, 554, 731, 732, 736, 740, 764, 806, 819, 834, 850, 863, 865, 873, 895, 898, 913, 925, 971, 976, 1114, 1123, 3024, 3040], "ζ = 1/4*": [34, 39, 43, 49, 59, 72, 85, 87, 90, 97, 101, 105, 114, 114, 120, 121, 124, 133, 136, 139, 145, 153, 155, 157, 161, 167, 170, 171, 180, 188, 196, 201, 202, 213, 217, 220, 229, 231, 252, 255, 267, 287, 313, 325, 332, 335, 338, 344, 353, 356, 362, 365, 367, 374, 376, 377, 381, 386, 394, 414, 415, 427, 462, 478, 492, 502, 508, 546, 721, 723, 746, 756, 767, 802, 820, 844, 846, 862, 864, 872, 894, 896, 913, 921, 972, 975, 1117, 1124, 3025, 3036], "ζ = 1/2": [53, 53, 65, 65, 75, 75, 87, 87, 93, 93, 107, 107, 111, 111, 113, 113, 129, 129, 135, 135, 156, 156, 160, 160, 165, 165, 170, 170, 187, 187, 193, 193, 208, 208, 213, 213, 224, 224, 250, 250, 275, 275, 328, 328, 332, 332, 349, 349, 363, 363, 364, 364, 373, 373, 376, 376, 386, 386, 393, 393, 414, 414, 468, 468, 497, 497, 528, 528, 718, 718, 756, 756, 787, 787, 830, 830, 862, 862, 863, 863, 894, 894, 914, 914, 973, 973, 1122, 1122, 3030, 3030]}, "(0, 0, ζ)": {"ζ = 0": [-7, 0, 0, 0, 42, 74, 82, 82, 83, 96, 99, 102, 104, 116, 121, 125, 129, 130, 134, 138, 145, 145, 152, 161, 169, 170, 176, 179, 181, 186, 187, 197, 210, 218, 223, 225, 227, 239, 241, 250, 282, 285, 308, 321, 323, 326, 342, 346, 347, 349, 354, 364, 372, 373, 377, 378, 384, 386, 399, 415, 416, 442, 460, 473, 493, 495, 505, 555, 697, 736, 740, 749, 791, 806, 815, 819, 850, 863, 864, 870, 895, 898, 925, 942, 971, 980, 1114, 1121, 3028, 3040], "ζ = 1/4*": [12, 26, 28, 44, 55, 67, 70, 76, 89, 91, 99, 103, 109, 116, 124, 125, 127, 128, 136, 139, 144, 152, 154, 160, 161, 167, 174, 183, 183, 187, 190, 196, 205, 214, 222, 224, 227, 239, 239, 246, 278, 291, 305, 319, 329, 330, 342, 344, 349, 350, 355, 365, 369, 373, 376, 378, 386, 389, 395, 410, 420, 442, 463, 473, 491, 497, 505, 555, 697, 738, 740, 749, 785, 809, 816, 819, 850, 862, 866, 869, 895, 898, 929, 942, 972, 981, 1114, 1121, 3028, 3041], "ζ = 1/2": [18, 40, 49, 52, 53, 54, 71, 73, 98, 100, 103, 107, 109, 114, 118, 127, 129, 131, 131, 138, 138, 146, 155, 156, 166, 173, 175, 179, 186, 189, 193, 194, 197, 209, 222, 222, 230, 235, 238, 243, 275, 302, 302, 312, 336, 337, 338, 342, 350, 353, 358, 364, 367, 372, 374, 383, 383, 390, 394, 405, 421, 442, 466, 474, 489, 498, 504, 554, 698, 739, 741, 749, 779, 810, 817, 818, 851, 862, 867, 868, 894, 897, 934, 941, 972, 982, 1114, 1121, 3027, 3041]}}, "density_of_states": {"bin_width_cm-1": 200, "percent_of_modes": [36, 30, 10, 6, 14, 2, 0, 0, 0, 0, 0, 0, 0, 0, 0, 2], "percent_imaginary": "<0.1"}, "mean_frequency_cm-1": null, "zero_point_energy_meV_per_atom": null, "vibrational_entropy_J_per_K_mol_atoms": null, "isochoric_heat_capacity_J_per_K_mol_atoms": null}, "structure": {"cell": {"a": 7.884, "b": 6.213, "c": 9.057, "beta": 112.2}, "sites": [["Ba", "2e", 0.2661, 0.25, 0.7584], ["Ba", "2e", 0.6764, 0.25, 0.5895], ["Mn", "2a", 0, 0, 0], ["V", "2e", 0.0489, 0.25, 0.3311], ["V", "2e", 0.4487, 0.25, 0.1736], ["O", "2e", 0.2142, 0.25, 0.0504], ["O", "2e", 0.2686, 0.25, 0.4528], ["O", "2e", 0.5699, 0.25, 0.054], ["O", "2e", 0.8368, 0.25, 0.9389], ["O", "2e", 0.9273, 0.25, 0.4469], ["O", "4f", 0.0059, 0.0132, 0.2145], ["O", "4f", 0.4947, 0.5307, 0.7048], ["H", "2e", 0.7422, 0.25, 0.9877]], "relaxed_in": "r²SCAN+U (U = 1.7 eV on Mn and 1 eV on V)", "starting_structure": "a measured one from the Crystallography Open Database"}, "ground_state": {"method": "r²SCAN+U", "program": "our DFT code", "energy_above_hull_meV_per_atom": 0, "magnetic_order": "ferromagnetic", "kind_of_order_is_decided_in_this_method": false}, "notes_on_the_results": {"notes": ["It isn't settled whether any mode is imaginary. The lowest calculated mode is 7i cm⁻¹ at Γ. That mode's stiffness is within the calculation's noise of zero. It has 61% of its kinetic energy on Ba and 35% on O, and moves the atoms mostly along b. O moves furthest.", "The sums over the modes don't count as values, since they need every mode to be real, which is in doubt. With every imaginary mode taken as a real one of the same size, the sums over the zone give a mean frequency of 446 cm⁻¹, a zero-point energy of 82.9 meV per atom, and at 298 K an entropy of 21.1 and a heat capacity of 18.0 J/(K·mol of atoms). The lowest gap in the spectrum runs from 256 to 267 cm⁻¹.", "The forces are those of its calculated ferromagnetic order at 0 K.", "The remaining notes are on the crystal's structure and ground state.", "The magnetic order is undecided, since the lowest states are too close to rank with confidence."]}, "run_times": {"this_property": ["Our DFT code, r²SCAN+U single point, 238 runs (spin-polarised): from 94 s (30 atoms, 192 k-points) to 14 min (60 atoms, 96 k-points) on 16 vCPUs, summing to 21 h.", "Our DFT code, PBEsol+U single point, 4 runs (30 atoms, spin-polarised): from 26 s (24 k-points) to 87 s (128 k-points) on 4 vCPUs, summing to 3.6 min.", "Our DFT code, PBEsol+U search for the lowest filling of the orbitals (30 atoms, 9 k-points, spin-polarised, light settings): 9 s on 4 vCPUs (AMD EPYC 9R45).", "Our DFT code, PBEsol+U relaxation (30 atoms, 48 k-points, spin-polarised, 7 steps): 2.1 min on 4 vCPUs (Intel Xeon 6975P-C).", "Our DFT code, PBEsol+U single point with band energies, 2 runs (30 atoms, 100 k-points, spin-polarised): 88 s (bands at 29 k-points) and 5.1 min (bands at 92 k-points) on 4 vCPUs (Intel Xeon).", "Our DFT code, PBEsol+U DFPT permittivity and Born charges with their ground state (30 atoms, 60 k-points, further k-points of its own for the field's response, spin-polarised): 10 s on one H100 GPU.", "phonopy, phonon spectrum and thermal properties from given force constants (30 atoms): 27 s on 4 vCPUs (Intel Xeon).", "phonopy, phonon density of states from given force constants (30 atoms): 7 s on 4 vCPUs (Intel Xeon).", "phonopy, phonon dispersion from given force constants (30 atoms): 2 s on 4 vCPUs (Intel Xeon).", "Together these used 335 vCPU-hours and 10 s of an H100."]}}